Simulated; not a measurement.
{"formula": "Sr2ScPd4Sb3", "space_group": "P-4m2", "property": "Mössbauer parameters", "of": {"nucleus": "121Sb"}, "method": {"name": "r²SCAN", "program": "dft", "known_error": "In our tests its isomer shifts missed 16 measured ones by 0.5 mm/s on average, and its quadrupole couplings missed 83 measured ones of various elements, three of them Sb's, by 10% in the median."}, "notes": ["The parameters are for atoms at rest. Velocities are for the γ ray of 37.13 keV. The coupling is eQVzz, for the ground level's tabulated quadrupole moment Q of −543 mb (Stone, IAEA, INDC(NDS)-0833, 2021). A site's number counts its element's sites in the structure's order.", "The isomer shift is against InSb, from the density at the nucleus by a straight line that is fitted to the measured shifts of 16 sites. In our tests that line put InSb itself at +0.47 mm/s, and not at zero. How well it ranks similar crystals hasn't been tested.", "Spin–orbit coupling is left out, which can move the gradients at and beside Sb. In our tests it moved some heavy elements' by next to nothing, and Bi's in Bi₂Se₃ by over half."], "values": {"sites": {"Sb1": {"isomer_shift_mm_per_s": 1.99, "quadrupole_coupling_mm_per_s": -2.99, "Vzz_1e21_V_per_m2": 6.81, "asymmetry": 0, "Vzz_axis": "along c"}, "Sb2": {"isomer_shift_mm_per_s": 1.5, "quadrupole_coupling_mm_per_s": 1.07, "Vzz_1e21_V_per_m2": -2.43, "asymmetry": 0.51, "Vzz_axis": "at right angles to c"}}, "mean_isomer_shift_mm_per_s": 1.66}, "structure": {"cell": {"a": 4.508, "c": 11.34}, "sites": [["Sr", "2g", 0, 0.5, 0.2668], ["Sc", "1a", 0, 0, 0], ["Pd", "1c", 0.5, 0.5, 0.5], ["Pd", "1d", 0, 0, 0.5], ["Pd", "2g", 0, 0.5, 0.8638], ["Sb", "1b", 0.5, 0.5, 0], ["Sb", "2g", 0, 0.5, 0.6299]], "relaxed_in": "r²SCAN", "starting_structure": "a calculated one from the Alexandria database"}, "ground_state": {"method": "r²SCAN", "program": "dft", "energy_above_hull_meV_per_atom": 81, "magnetic_order": "none"}, "notes_on_the_results": {"notes": ["By Löwdin's projections, Sb1's valence shell holds 1.53 s and 3.83 p electrons, of which the p orbital along the axis of Vzz holds 1.23 electrons, and the two across it 1.30 each on average; Sb2's valence shell holds 1.49 s and 3.60 p electrons, of which the p orbital along the axis of Vzz holds 1.22 electrons, and the two across it 1.19 each on average. These counts move charge from anions to cations, so they compare only between sites with like neighbours, and to about 0.03 electron. In our tests an imbalance of under 0.2 electron followed the gradient poorly. In a few test crystals an s electron was worth about −19 mm/s of shift, and a p electron +1."]}, "run_times": {"this_property": ["r²SCAN single point with electric field gradients (10 atoms, 1,620 k-points): 32 s on 16 vCPUs (AMD EPYC).", "r²SCAN single point with electric field gradients (10 atoms, 784 k-points): 48 s on 4 vCPUs (AMD EPYC).", "r²SCAN single point (10 atoms, 384 k-points): 69 s on 4 vCPUs (Intel Xeon).", "Together these used 16 vCPU-minutes."]}}